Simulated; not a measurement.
{"formula": "BiTaO4", "space_group": "Pnna", "property": "an insulator's gap by self-consistent GW, the same whatever the starting functional", "method": {"name": "QSGW, starting from the crystal as relaxed in r²SCAN", "program": "VASP 6.6.1; our DFT code", "as_run": ["QSGW, by VASP on top of our DFT code's G₀W₀, on the structure that r²SCAN relaxed in our DFT code, without spin–orbit coupling or phonons. Starting from HSE06, the levels and orbitals are iterated in both G and the screening."], "by_quantity": ["band gap, least direct gap: QSGW"], "in_general": "Quasiparticle self-consistent GW iterates the levels and orbitals until they reproduce themselves, so it doesn't depend on the starting functional. Its screening lacks the attraction between electrons and holes and is too weak, so its gaps were 0.55 eV wider than measured ones on average over 154 crystals (Großmann and colleagues, 2025). Spin–orbit coupling and phonons, which both narrow gaps, are left out. Our DFT code calculates the first step and VASP the further cycles. Our own scripts extrapolate the first step in plane waves and k-points, add the cycles' change, corrected for their coarse mesh, and interpolate onto denser bands."}, "notes": ["QSGW, by VASP on top of our DFT code's G₀W₀, on the structure that r²SCAN relaxed in our DFT code, without spin–orbit coupling or phonons. Starting from HSE06, the levels and orbitals are iterated in both G and the screening."], "structure": {"cell": {"a": 5.66, "b": 11.8, "c": 4.984}, "sites": [["Bi", "4c", 0.25, 0, 0.2209], ["Ta", "4d", 0.6363, 0.25, 0.25], ["O", "8e", 0.0848, 0.0977, 0.9123], ["O", "8e", 0.1435, 0.6959, 0.0059]], "relaxed_in": "r²SCAN", "starting_structure": "a measured one from the Crystallography Open Database"}, "values": {"band_gap_by_QSGW_in_eV": 5.82, "least_direct_gap_by_QSGW_in_eV": 5.87}, "notes_on_the_results": {"notes": ["Band gap by QSGW: 5.82 eV, indirect, from Γ to a point near k = (0.19, 0, 0). At their nearest, the two edges' k-points lie 0.21 Å⁻¹ apart. The least direct gap is 5.87 eV, at Γ. Other k-points, in another valley or along a flat band, lie so near an edge in energy that whether the gap is direct is too close to tell. Taken at face value, the valence band is 0.02 eV lower at a point near k = (0, 0, 0.29) than at Γ. Here k is in the reciprocal axes of the conventional cell.", "Between the two edge states HSE06 gives a gap of 4.46 eV, one step of GW from it gives 5.02 and QSGW gives 5.82.", "Spin–orbit coupling narrows r²SCAN's gap by 0.27 eV, which isn't included."], "on_the_method": {"caveats": ["The numerical error is about ±0.15 eV, its largest part from the first step's extrapolations."], "uncertainty_of_the_calculation": {"band gap": "0.15 eV"}}}, "run_times": {"this_calculation": ["Our DFT code, G₀W₀@HSE06 quasiparticle energies with their ground state (24 atoms, 8 k-points, 860 bands, 100 eV screening cutoff): 3.5 h on 4 vCPUs (Intel Xeon).", "Our DFT code, G₀W₀@HSE06 quasiparticle energies with their ground state (24 atoms, 18 k-points, 860 bands, 100 eV screening cutoff): 16 min on 16 vCPUs (AMD EPYC).", "Our DFT code, G₀W₀@r²SCAN quasiparticle energies with their ground state, 2 runs (24 atoms, 2 k-points): 2.8 min (860 bands, 100 eV screening cutoff) and 7.0 min (961 bands, 105 eV screening cutoff) on 4 vCPUs (Intel Xeon).", "Our DFT code, G₀W₀@r²SCAN quasiparticle energies with their ground state, 2 runs (24 atoms, 2 k-points): 5.1 min (1,750 bands, 165 eV screening cutoff) and 21 min (3,317 bands, 260 eV screening cutoff) on 16 vCPUs (AMD EPYC).", "Our DFT code, r²SCAN single point with band energies, 2 runs (24 atoms, 24 k-points): 14 s (bands at 1 k-point) and 18 s (bands at 7 k-points) on 4 vCPUs.", "Our DFT code, r²SCAN+SOC single point with band energies (24 atoms, 24 k-points, with a search for the band edges over many further k-points): 8.2 min on 16 vCPUs (Intel Xeon)."]}}